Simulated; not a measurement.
{"title": "On bare amorphous HfO₂, CCl₄ hands one Cl to one Hf atom, while the rest of it bonds to an O atom", "sort": "barrier of a ligand's transfer to an oxide", "process": "A model of a step in thermal atomic layer etching. Materials and reagents are varied systematically, so this pair needn't be a known or workable etch.", "equation": "O* + CCl₄ → O–CCl₃* + Cl*", "notation": "A star marks what is bound to the surface. Each gas is the one written molecule, though some would condense or form dimers, as those of Al and Ga do strongly.", "surface": "bare amorphous HfO₂. The reacting atom is one of the top Hf atoms, chosen for its low coordination. It starts with 5 O as neighbours. Only paths that hand the ligand to that atom were searched.", "series": [{"series": "On oxides, CCl₄ hands one Cl to a metal atom, while the rest of it bonds to an O atom", "what_changes": "the surface", "here": "bare amorphous HfO₂"}, {"series": "On bare amorphous HfO₂, a reagent hands one Cl to one Hf atom, while the rest of it bonds to an O atom", "what_changes": "the reagent", "here": "CCl₄"}], "method": {"slab": "The slab was cut from a glass that the learned potential PET-MAD-S 1.6 quenched from the melt, and that r²SCAN+rVV10 relaxed to zero stress. Its lower part is held, and carries three split water molecules. That potential placed the water, and annealed the slab, and r²SCAN+rVV10 then chose among several forms. For this record DFT relaxed all but the 49 held atoms of the slab's 93 (Hf₂₈H₆O₅₉), in a periodic cell of 11.05 by 10.82 Å at 92° (1.19 nm²) that is 27.5 Å high.", "dft": "Plane-wave PAW DFT, with a cutoff of 540 eV (around which the plane waves fade out), the Γ point alone, Gaussian smearing of 0.02 eV and a dipole correction. Each gas is one molecule in a box, at the same cutoff. Structures were converged on r²SCAN+rVV10's own forces, to 0.03 eV/Å unless a doubt says otherwise, by our optimiser, in which a learned potential only chooses the next point. Each energy is then a single point with a search for lower electronic states, magnetic ones included. The values in HSE06-D3(BJ), rev-vdW-DF2 and RPBE are such single points on r²SCAN+rVV10's structures, and not those methods' own minima or saddles. RPBE has no dispersion term, so can put a state that dispersion binds, as it does a large adsorbed molecule, far too high.", "search": "Paths were searched with the potential PET-MAD (PET-MAD-S 1.6, learned from r²SCAN without spin), with D3(BJ) added. From 32 choices of reacting atoms it relaxed 188 poses with the bonds half made, tried to climb from 0 of them to saddles, and drove the bonds from 20 other starts, and found 9 paths, repeats included. The choices were of these sorts: C goes to a bridging O of the same Hf atom; C goes to a bridging O that isn't bonded to that Hf atom. 3 of the lowest paths were then tried in DFT. The record gives one that runs downhill from the gas if there is one, and otherwise the lowest, preferring those without side reactions. Each saddle has a negative curvature in DFT, and was followed down on both sides. A lower path, or another reaction altogether, may exist. Any barrier between the gas and the path's start wasn't searched for in DFT.", "zero_point_terms": "They are harmonic, from the vibrations of 13 atoms at and around the reacting bonds, with all the others held.", "warnings": "The optimiser's points go through the program's interface for dynamics, which can warn of a trajectory's energy whenever the search jumps to an unrelated structure. A real change of electronic state at a given structure shows against its single point, and is then listed as a doubt."}, "known_errors": ["This sort of step hasn't been checked against measurements on surfaces.", "A search with twice the effort and another seed led DFT to a highest saddle or a product over 0.1 eV lower in 8 of 28 repeated cases (by up to 1.19 eV), and to another sort of outcome in 3. On bare oxides alone, it found a lower one in 4 of 7. A finer k-mesh changed 14 cases' energies by 0.003 eV on average (0.4% of their mean size), and by at most 0.01.", "Molecules and crystals passed our check of the changes between like cases, against measured or tabulated enthalpies, which include the vibrations that these energies lack. r²SCAN+rVV10's mean errors, with their shares of the enthalpies' mean size, were 0.17 eV (5%) for 19 sublimations of halides, 0.10 eV (9%) for 13 gaseous dimers and adducts, 0.31 eV (33%) for 9 gas reactions that each exchange two to four F for Cl (half of it from InF₃ alone) and 0.33 eV (35%) for 4 reactions that form gaseous acetylacetonates. In the first two groups its values mostly lie above the enthalpies. On r²SCAN+rVV10's structures the four shares were 4, 8, 50 and 52% in HSE06-D3(BJ); 11, 10, 39 and 46% in rev-vdW-DF2; 43, 42, 41 and 53% in RPBE; 4, 5, 35 and 24% in ωB97M-V.", "Energies are electronic ones, extrapolated to no smearing, with no zero-point, thermal or entropy terms and no spin–orbit coupling. They hold for this slab and coverage, and the slab's size wasn't varied for this case.", "Products in which the halogen has also taken the site of one of the surface's O weren't sought, so the series leave out the few that turned up. "], "doubts": ["This is one patch of 1.2 nm² of one glass, whose sites differ from each other and from other patches'.", "Some of these results are doubtful; see the notes after them."], "reacting_bonds": {"site_and_mechanism": "C goes to a bridging O of the same Hf atom", "bonds_to_form": ["Cl96–Hf84", "C94–O83"], "bonds_to_break": ["C94–Cl96"], "bonds_free_to_break_or_stay": ["O83–Hf84"]}, "outcome": "Two saddles were found on the path. The path goes by way of an ion pair: in intermediate 1, CCl₃ is held as a cation, with a Bader charge of +0.6.", "values": [{"quantity": "barrier", "definition": "The energy of saddle 2 less that of the adsorbed complex. It's the path's largest rise from a minimum to a later saddle. The path itself starts 0.14 eV above the latter, and no barrier between those two was calculated.", "eV": {"r²SCAN+rVV10": 0.64, "HSE06-D3(BJ)": 0.86, "rev-vdW-DF2": 0.62, "RPBE": 0.78}, "agreement": "The slab's 3 methods with dispersion span 0.24 eV, or 38% of r²SCAN+rVV10's value.", "zero_point_term_to_add_eV": {"r²SCAN+rVV10": -0.02}}, {"quantity": "saddle's energy from the gas", "definition": "The energy of saddle 2 less that of the reactants apart. It's negative where the saddle lies below the gas's level.", "eV": {"r²SCAN+rVV10": -0.27, "HSE06-D3(BJ)": -0.12, "rev-vdW-DF2": -0.1, "RPBE": 1.15}, "agreement": "The slab's 3 methods with dispersion agree on the sign, and span 0.17 eV, or 63% of r²SCAN+rVV10's value. RPBE, without dispersion, has the opposite sign to r²SCAN+rVV10.", "zero_point_term_to_add_eV": {"r²SCAN+rVV10": 0.0}}, {"quantity": "reverse barrier", "definition": "The energy of saddle 2 less that of the path's end. It's the largest such rise on the way back from the path's end.", "eV": {"r²SCAN+rVV10": 1.82, "HSE06-D3(BJ)": 2.1, "rev-vdW-DF2": 1.59, "RPBE": 1.54}, "agreement": "The slab's 3 methods with dispersion span 0.51 eV, or 28% of r²SCAN+rVV10's value.", "zero_point_term_to_add_eV": {"r²SCAN+rVV10": -0.04}}, {"quantity": "largest rise", "definition": "Each method's own largest rise from one state to a later one, between the reactants and the products, among the states that it calculated. In r²SCAN+rVV10 it's from the adsorbed complex to saddle 2.", "eV": {"r²SCAN+rVV10": 0.64, "HSE06-D3(BJ)": 0.86, "rev-vdW-DF2": 0.62, "RPBE": 1.15}, "agreement": "The slab's 3 methods with dispersion span 0.24 eV, or 38% of r²SCAN+rVV10's value.", "zero_point_term_to_add_eV": {"r²SCAN+rVV10": -0.02}}, {"quantity": "adsorption energy", "definition": "The energy of the adsorbed complex less that of the reactants apart. It's negative where the gas binds, before it reacts. Only places near the reacting sites were searched.", "eV": {"r²SCAN+rVV10": -0.91, "HSE06-D3(BJ)": -0.98, "rev-vdW-DF2": -0.72, "RPBE": 0.36}, "agreement": "The slab's 3 methods with dispersion agree on the sign, and span 0.26 eV, or 29% of r²SCAN+rVV10's value. RPBE, without dispersion, has the opposite sign to r²SCAN+rVV10.", "zero_point_term_to_add_eV": {"r²SCAN+rVV10": 0.02}}, {"quantity": "reaction energy", "definition": "The energy of the path's end less that of the reactants apart. It's negative where the step releases energy. The product is the minimum in which this path ends, and may not be the lowest.", "eV": {"r²SCAN+rVV10": -2.09, "HSE06-D3(BJ)": -2.22, "rev-vdW-DF2": -1.69, "RPBE": -0.39}, "agreement": "The slab's 3 methods with dispersion agree on the sign, and span 0.53 eV, or 25% of r²SCAN+rVV10's value. RPBE, without dispersion, has the same sign as r²SCAN+rVV10.", "zero_point_term_to_add_eV": {"r²SCAN+rVV10": 0.04}}, {"quantity": "reaction energy to the lowest product found", "definition": "The same equation's energy, to a product that DFT relaxed from a given start, which came from a separate calculation of how this gas splits on this face. No path to that product is given. This case's series take this value. Its route or site: C goes to a bridging O that isn't bonded to that Hf atom. In it O82 is bonded to C94, Hf64 and Hf74; Hf84 is bonded to O81, O68, O83, O51, O54 and O78; C94 is bonded to O82, Cl96, Cl97 and Cl98; Cl95 is bonded to Hf55 and Hf74. In that product the ligand is mainly on another metal atom than the reacting one.", "eV": {"r²SCAN+rVV10": -3.47, "HSE06-D3(BJ)": -3.57, "rev-vdW-DF2": -3.01, "RPBE": -1.89}, "agreement": "The slab's 3 methods with dispersion agree on the sign, and span 0.56 eV, or 16% of r²SCAN+rVV10's value. RPBE, without dispersion, has the same sign as r²SCAN+rVV10."}], "rate_constants": {"about": "log₁₀ of rates in s⁻¹ over one saddle at one site, by harmonic transition-state theory. Each takes its method's energies, and r²SCAN+rVV10's quantum vibrations of the atoms that the zero-point terms cover, with those under 50 cm⁻¹ raised to that. The spread is that of the methods with dispersion. It isn't the whole error, since tunnelling, other paths, anharmonic motion and the other atoms' entropy are left out. None is given where a barrier is too low for the theory, or from a molecule that the method binds by under 3kT. They haven't been checked against measurements, and aren't rates of growth or etching.", "tables": [{"of": "From the gas over saddle 2. It's for a free site and an ideal gas at 1 Torr, and holds while adsorbed molecules mostly desorb again. None is given where they would mostly fill the site.", "rates": [{"celsius": 150, "log10_per_second": {"r²SCAN+rVV10": 4.4, "HSE06-D3(BJ)": 2.6, "rev-vdW-DF2": 2.4, "RPBE": -12.5}, "spread_in_decades": 2.0}, {"celsius": 250, "log10_per_second": {"r²SCAN+rVV10": 4.0, "HSE06-D3(BJ)": 2.5, "rev-vdW-DF2": 2.3, "RPBE": -9.7}, "spread_in_decades": 1.7}, {"celsius": 350, "log10_per_second": {"r²SCAN+rVV10": 3.7, "HSE06-D3(BJ)": 2.5, "rev-vdW-DF2": 2.3, "RPBE": -7.8}, "spread_in_decades": 1.4}]}, {"of": "From the adsorbed complex over saddle 2. The molecule can desorb instead, so this doesn't rank gases by how readily they react.", "rates": [{"celsius": 150, "log10_per_second": {"r²SCAN+rVV10": 5.4, "HSE06-D3(BJ)": 2.8, "rev-vdW-DF2": 5.7, "RPBE": null}, "spread_in_decades": 2.9}, {"celsius": 250, "log10_per_second": {"r²SCAN+rVV10": 6.9, "HSE06-D3(BJ)": 4.7, "rev-vdW-DF2": 7.1, "RPBE": null}, "spread_in_decades": 2.4}, {"celsius": 350, "log10_per_second": {"r²SCAN+rVV10": 7.9, "HSE06-D3(BJ)": 6.1, "rev-vdW-DF2": 8.1, "RPBE": null}, "spread_in_decades": 2.0}]}, {"of": "Backwards from the path's end over saddle 2.", "rates": [{"celsius": 150, "log10_per_second": {"r²SCAN+rVV10": -8.1, "HSE06-D3(BJ)": -11.4, "rev-vdW-DF2": -5.3, "RPBE": -4.7}, "spread_in_decades": 6.1}, {"celsius": 250, "log10_per_second": {"r²SCAN+rVV10": -4.0, "HSE06-D3(BJ)": -6.6, "rev-vdW-DF2": -1.7, "RPBE": -1.2}, "spread_in_decades": 4.9}, {"celsius": 350, "log10_per_second": {"r²SCAN+rVV10": -1.2, "HSE06-D3(BJ)": -3.4, "rev-vdW-DF2": 0.8, "RPBE": 1.1}, "spread_in_decades": 4.2}]}]}, "notes": ["Where two minima follow each other on the path, the saddle between them wasn't located. They can differ in conformation or in bonding."], "states": {"about": "All of these are r²SCAN+rVV10's, unless a key names another method. An atom's number is its place in the cell, and a bonded neighbour is any atom within about 1.3 times the sum of the covalent radii, which at a saddle can be a mere contact. Energies count from the surface before the step, with any arriving gas far away. An imaginary wavenumber is from DFT's curvature along a direction that the optimiser's model gave, so its size is a lower limit. A slab's gap and edges are those of the whole thin slab at its k-points, surface states and underside included, so they aren't the material's own. Where a molecule has no bound empty level, its LUMO is a state of its box. The dipole is the whole cell's, and is positive where its positive end is on top.", "in_order": [{"state": "the surface before the step", "is": "a minimum", "lengths_Å": {"O83–Hf84": 2.01}, "bonded_neighbours_Å": {"O83": "Hf84 2.01, Hf69 2.13, Hf64 2.43", "Hf84": "O68 2.01, O83 2.01, O54 2.02, O81 2.06, O78 2.22"}, "bader_charges_e": {"O83": -1.32, "Hf84": 2.67}, "gap_eV": {"r²SCAN+rVV10": 4.29, "HSE06-D3(BJ)": 5.35}, "band_edges_from_the_vacuum_eV": {"r²SCAN+rVV10": {"highest_filled": -7.09, "lowest_empty": -2.8}, "HSE06-D3(BJ)": {"highest_filled": -7.79, "lowest_empty": -2.43}}, "dipole_e_Å": -0.37}, {"state": "the arriving gas", "is": "a molecule of CCl₄", "lengths_Å": {"C94–Cl96": 1.77}, "bonded_neighbours_Å": {"C94": "Cl98 1.77, Cl97 1.77, Cl96 1.77, Cl95 1.77", "Cl96": "C94 1.77"}, "bader_charges_e": {"C94": 0.54, "Cl96": -0.13}, "homo_lumo_gap_eV": {"r²SCAN+rVV10": 5.31, "HSE06-D3(BJ)": 6.55}}, {"state": "the adsorbed complex", "is": "a minimum off the path, the lowest that was found with the gas whole, which may lie at another site", "energy_eV": -0.91, "lengths_Å": {"C94–Cl96": 1.76, "Cl97–Hf79": 2.9, "Cl95–Hf60": 3.62}, "bonded_neighbours_Å": {"Hf60": "O41 2.08, O53 2.11, O63 2.13, O75 2.14, O76 2.14, O50 2.15, O57 2.25", "Hf79": "O51 1.97, O75 2.06, O65 2.09, O78 2.10, O53 2.16, O81 2.67, Cl97 2.90", "C94": "Cl98 1.74, Cl96 1.76, Cl95 1.79, Cl97 1.82", "Cl95": "C94 1.79", "Cl96": "C94 1.76", "Cl97": "C94 1.82, Hf79 2.90"}, "bader_charges_e": {"Hf60": 2.68, "Hf79": 2.65, "C94": 0.51, "Cl95": -0.17, "Cl96": -0.11, "Cl97": -0.16, "sum over the atoms from the gas": 0.0}, "gap_eV": {"r²SCAN+rVV10": 3.51, "HSE06-D3(BJ)": 4.79}, "dipole_e_Å": -0.12, "other_bonds_since_the_reactants": "Hf79–Cl97 formed"}, {"state": "the path's start", "is": "a minimum", "energy_eV": -0.77, "lengths_Å": {"Cl96–Hf84": 2.74, "C94–O83": 3.44, "C94–Cl96": 1.86, "O83–Hf84": 2.05}}, {"state": "saddle 1", "is": "a saddle", "energy_eV": -0.41, "lengths_Å": {"Cl96–Hf84": 2.51, "C94–O83": 3.3, "C94–Cl96": 2.64, "O83–Hf84": 2.12}, "angles_deg": {"C94–Cl96–Hf84": 110, "O83–Hf84–Cl96": 83, "Cl96–C94–O83": 61, "Hf84–O83–C94": 100}, "imaginary_wavenumber_per_cm": 92, "bonded_neighbours_Å": {"O83": "Hf69 2.09, Hf84 2.12, Hf64 2.27", "Hf84": "O68 2.02, O81 2.05, O83 2.12, O54 2.14, O78 2.22, Cl96 2.51", "C94": "Cl97 1.64, Cl98 1.68, Cl95 1.69", "Cl96": "Hf84 2.51"}, "bader_charges_e": {"O83": -1.34, "Hf84": 2.68, "C94": 0.48, "Cl96": -0.59, "sum over the atoms from the gas": 0.02}, "gap_eV": {"r²SCAN+rVV10": 1.2, "HSE06-D3(BJ)": 2.04}, "dipole_e_Å": 0.41}, {"state": "intermediate 1", "is": "a minimum", "energy_eV": -0.49, "lengths_Å": {"Cl96–Hf84": 2.43, "C94–O83": 3.4, "C94–Cl96": 3.27, "O83–Hf84": 2.15}}, {"state": "intermediate 2", "is": "a minimum", "energy_eV": -0.32, "lengths_Å": {"Cl96–Hf84": 2.47, "C94–O83": 2.94, "C94–Cl96": 4.08, "O83–Hf84": 2.15}}, {"state": "saddle 2", "is": "a saddle", "energy_eV": -0.27, "lengths_Å": {"Cl96–Hf84": 2.43, "C94–O83": 2.42, "C94–Cl96": 3.93, "O83–Hf84": 2.24}, "angles_deg": {"C94–Cl96–Hf84": 79, "O83–Hf84–Cl96": 89, "Cl96–C94–O83": 56, "Hf84–O83–C94": 130}, "imaginary_wavenumber_per_cm": 151, "bonded_neighbours_Å": {"O83": "Hf69 2.15, Hf84 2.24, Hf64 2.35", "Hf84": "O68 2.02, O81 2.04, O54 2.19, O78 2.20, O83 2.24, Cl96 2.43", "C94": "Cl95 1.64, Cl97 1.65, Cl98 1.69", "Cl96": "Hf84 2.43"}, "bader_charges_e": {"O83": -1.27, "Hf84": 2.68, "C94": 0.53, "Cl96": -0.66, "sum over the atoms from the gas": -0.03}, "gap_eV": {"r²SCAN+rVV10": 1.3, "HSE06-D3(BJ)": 2.18}, "dipole_e_Å": 0.2}, {"state": "the path's end", "is": "a minimum", "energy_eV": -2.09, "lengths_Å": {"Cl96–Hf84": 2.36, "C94–O83": 1.34, "C94–Cl96": 3.42, "O83–Hf84": 2.44}, "bonded_neighbours_Å": {"O83": "C94 1.34, Hf69 2.22, Hf84 2.44", "Hf84": "O81 1.96, O68 2.03, O78 2.18, O54 2.29, O83 2.44, Cl96 2.36", "C94": "O83 1.34, Cl97 1.76, Cl95 1.80, Cl98 1.87", "Cl96": "Hf84 2.36"}, "bader_charges_e": {"O83": -1.29, "Hf84": 2.65, "C94": 1.09, "Cl96": -0.64, "sum over the atoms from the gas": -0.12}, "gap_eV": {"r²SCAN+rVV10": 4.35, "HSE06-D3(BJ)": 5.46}, "dipole_e_Å": -0.67, "other_bonds_since_the_reactants": "Hf69–Cl98 formed, and Hf64–O83 parted"}]}, "structures": {"about": "Positions in Å of the reacting groups and the atoms that hold them, with the vacuum along +z. The minima and saddles are r²SCAN+rVV10's. The slab is periodic in its plane, so two bonded atoms may be printed a cell apart.", "the path's start": "O54 0.49 6.82 13.92; Hf64 2.32 10.17 14.91; O68 3.06 8.13 14.27; Hf69 -0.81 8.57 14.80; O78 0.88 4.95 15.83; O81 3.39 5.30 15.45; O83 0.99 8.52 15.90; Hf84 1.99 6.81 15.34; C94 1.59 7.50 19.13; Cl95 2.02 6.91 20.73; Cl96 2.79 6.70 17.96; Cl97 1.75 9.22 19.00; Cl98 -0.03 6.96 18.68", "saddle 1": "O54 0.49 6.83 13.95; Hf64 2.31 10.14 14.86; O68 3.06 8.12 14.27; Hf69 -0.79 8.57 14.79; O78 0.91 4.95 15.84; O81 3.39 5.25 15.29; O83 1.00 8.58 15.86; Hf84 2.05 6.80 15.41; C94 1.09 8.48 19.16; Cl95 1.71 7.95 20.64; Cl96 2.78 6.98 17.80; Cl97 1.55 9.92 18.54; Cl98 -0.32 7.73 18.61", "saddle 2": "O54 0.49 6.86 13.99; Hf64 2.34 10.15 14.88; O68 3.02 8.14 14.29; Hf69 -0.82 8.55 14.78; O78 0.95 4.94 15.85; O81 3.40 5.22 15.10; O83 0.96 8.60 16.00; Hf84 2.12 6.77 15.45; C94 0.35 9.48 18.17; Cl95 1.61 8.87 19.02; Cl96 3.24 6.87 17.60; Cl97 0.32 11.09 17.81; Cl98 -1.12 8.63 18.20", "the path's end": "O54 0.45 6.90 14.02; Hf64 2.43 10.29 14.73; O68 2.90 8.19 14.31; Hf69 -0.95 8.52 14.76; O78 0.96 4.93 15.83; O81 3.42 5.22 15.15; O83 0.55 8.28 16.38; Hf84 2.19 6.70 15.50; C94 0.16 8.33 17.66; Cl95 0.27 6.71 18.44; Cl96 3.41 7.30 17.42; Cl97 1.04 9.52 18.62; Cl98 -1.64 8.78 17.82"}, "notes_on_the_results": {"doubts": ["Another proposed path, which might be lower, came to nothing in DFT. The path has a hump, at which no saddle was found.", "In the lowest product the slab's own bonds Hf55–O66 and Hf79–O81 have also parted, and its energy includes that rebuilding."]}, "run_times": ["search for a molecule's low forms with the learned potential OrbMol-v2 (5 atoms): 11 s on 8 vCPUs (Intel Xeon).", "search for the step's paths with the learned potential PET-MAD and D3(BJ) (98 atoms): 3,822 s on 16 vCPUs (AMD EPYC).", "r²SCAN+rVV10 relaxation, with the learned potential PET-MAD choosing the steps, 10 runs (93 to 98 atoms): 50 to 187 s each on 16 vCPUs (AMD EPYC, AMD EPYC 9755, Intel Xeon).", "r²SCAN+rVV10 single point, with a search for lower electronic states, 16 runs (93 to 98 atoms): 99 to 277 s each on 16 vCPUs (AMD EPYC, AMD EPYC 9755, Intel Xeon).", "r²SCAN+rVV10 relaxation of a molecule in the DFT code, with the learned potential PET-MAD choosing the steps (5 atoms): 22 s on 8 vCPUs (AMD EPYC).", "r²SCAN+rVV10 single point of a molecule in the DFT code, with a search for lower electronic states (5 atoms): 18 s on 8 vCPUs (AMD EPYC).", "r²SCAN+rVV10 search for saddles and their ends in the DFT code, with the learned potential PET-MAD choosing the steps (98 atoms): 8,994 s on 16 vCPUs (AMD EPYC).", "search for the lowest product with the learned potential PET-MAD and D3(BJ) (98 atoms): 411 s on 16 vCPUs (AMD EPYC).", "rev-vdW-DF2 single point of a molecule in the DFT code, with a search for lower electronic states (5 atoms): 24 s on 8 vCPUs (AMD EPYC).", "RPBE single point of a molecule in the DFT code, with a search for lower electronic states (5 atoms): 11 s on 8 vCPUs (AMD EPYC).", "HSE06-D3(BJ) single point of a molecule in the DFT code, with a search for lower electronic states (5 atoms): 26 s on 8 vCPUs (AMD EPYC).", "rev-vdW-DF2 single point, with a search for lower electronic states, 2 runs (93 to 98 atoms): 57 to 101 s each on 16 vCPUs (AMD EPYC, AMD EPYC 9755).", "RPBE single point, with a search for lower electronic states, 2 runs (93 to 98 atoms): 36 to 86 s each on 16 vCPUs (AMD EPYC, AMD EPYC 9755).", "HSE06-D3(BJ) single point, with a search for lower electronic states (93 atoms): 19 s on one H200.", "rev-vdW-DF2 single points on 4 structures in the DFT code, with a search for lower electronic states (98 atoms): 272 s on 16 vCPUs (AMD EPYC).", "RPBE single points on 4 structures in the DFT code, with a search for lower electronic states (98 atoms): 168 s on 16 vCPUs (AMD EPYC).", "HSE06-D3(BJ) single points on 4 structures in the DFT code, with a search for lower electronic states (98 atoms): 82 s on one H200.", "r²SCAN+rVV10 force constants by finite differences in the DFT code, 5 runs (93 to 98 atoms): 494 to 1,553 s each on 16 vCPUs (AMD EPYC, Intel Xeon).", "r²SCAN+rVV10 force constants by finite differences in the DFT code (5 atoms): 120 s on 8 vCPUs (AMD EPYC).", "HSE06-D3(BJ) single point, with a search for lower electronic states (98 atoms): 19 s on one H100."]}